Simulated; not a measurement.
{"formula": "Ti2Pd9Pt", "space_group": "P4/mmm", "property": "electric field gradients and quadrupole couplings", "method": {"name": "r²SCAN", "program": "dft", "known_error": "In our tests on 74 crystals, 83 quadrupole couplings of various elements lay typically 10% from the measured ones, and within 25% four times in five, though small ones can be far off."}, "notes": ["Spin–orbit coupling is left out, which can move the gradients at and beside Pt. In our tests it moved some heavy elements' by next to nothing, and Bi's in Bi₂Se₃ by over half."], "caution": "Some of these results are doubtful; see the notes after them.", "structure": {"cell": {"a": 3.9, "c": 11.732}, "sites": [["Ti", "2g", 0, 0, 0.3296], ["Pd", "1c", 0.5, 0.5, 0], ["Pd", "2e", 0, 0.5, 0.5], ["Pd", "2h", 0.5, 0.5, 0.3368], ["Pd", "4i", 0, 0.5, 0.1743], ["Pt", "1a", 0, 0, 0]], "relaxed_in": "r²SCAN", "starting_structure": "a calculated one from the Alexandria database"}, "values": {"sites": null}, "ground_state": {"method": "r²SCAN", "program": "dft", "energy_above_hull_meV_per_atom": 48, "magnetic_order": "none"}, "notes_on_the_results": {"notes": ["The gradients are for atoms at rest. Vzz is the tensor's principal value of largest size, in 10²¹ V/m², and η its asymmetry. A site's number counts its element's sites in the structure's order. None is given as a value, since a gradient at Pt didn't settle.", "The gradient at Pt didn't settle, since its Vzz of about −0.76 changes by 1.38 on a coarser mesh of k-points.", "Vzz at other sites: Ti −0.28, Pd1 −0.80, Pd2 −8.21, Pd3 −8.14, Pd4 −4.14. Vzz at Pd1 is unsure, since it changes much with the k-points.", "At another element's site that isn't called unsure, a coarser mesh of k-points may change the gradient by up to a quarter, or by 0.04 × 10²¹ V/m² where it is small."]}, "run_times": {"this_property": ["r²SCAN single point with electric field gradients (12 atoms, 1,024 k-points, 800 eV cutoff): 32 s on 16 vCPUs (AMD EPYC).", "r²SCAN single point with electric field gradients (12 atoms, 486 k-points, 800 eV cutoff): 55 s on 4 vCPUs (AMD EPYC).", "Together these used 12 vCPU-minutes."]}}